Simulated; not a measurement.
{"material": "amorphous SiO₂/largely crystalline HfO₂ with an oxide layer of 50% Sc and 50% Sr", "family": "dipole layers between amorphous silica and largely crystalline hafnia", "design": {"dopant": "Sr", "codopant": "Sc", "share": 50}, "added_cations_1e14_per_cm2": {"Sc": 3.63, "Sr": 3.63}, "method": "Learned potentials made this structure. NEP89 quenched the two films, and PET-MAD relaxed them, and then, with every mass set to 25 u, melted the middle of the stack at 5000 K, held it at 3200 K for 4.5 ps, cooled it to 1400 K in 9 ps and then to 100 K, and relaxed it. r²SCAN at 500 eV (PAW, Γ point, dipole correction) then relaxed it for up to 12 steps, towards 0.12 eV/Å. Atoms tagged 0 stayed where the potentials put them, and those tagged 2 moved as one body. The undoped stacks' and crystalline oxides' values were calculated beforehand in the DFT code, with the same PAW files. A threshold shift is the vacuum step of a blank, which is the same stack with a layer of HfO₂, less this stack's.", "check_against_measurements": "This method missed its check: for six elements, differences between mean shifts were 0.32 V off, where 0.25 was allowed and predicting no change gives 0.44. That supports a large change's direction, and not its size. The other quantities are unchecked. Measured with Sc alone, in other stacks: −0.05 V for a whole film of its oxide, with fixed charge taken out (Adachi et al., ECS Transactions 11(4), 157, 2007). Measured with Sr alone, in other stacks: the most negative of five caps of unknown dose (Kirsch et al., Applied Physics Letters, 2008), whose shifts were 0.25 to 0.6 V in size (Sivasubramani et al., VLSI Symposium 2007).", "limits": "There is no silicon channel, gate metal or fixed charge, and the layer was put at the interface by hand. The potentials have no explicit long-range electrostatics. PET-MAD's energies favour large dipoles more than r²SCAN's do, so it probably exaggerates differences between layers. The slab's free faces can set its gap. The melt's height is fixed by an assumed volume for each oxide, which the added thickness mostly repeats.", "note": "This is one small glass. Its step scatters from glass to glass by 0.6 to 1.2 V, depending on the layer, so only the mean of many is a prediction. A state's shares are as the DFT code divides it among the atoms, and another division would give other shares.", "zero_of_the_shifts": "The blank only adds HfO₂ to HfO₂, which should shift nothing, yet its vacuum step lies 0.26 ± 0.05 V from that of the stack with no layer, for an unknown cause. So the zero of these shifts is unsure by about that much, and those from the blank were mostly more negative than the measured ones.", "threshold_shift_of_all_cells_V": {"mean": -0.715, "standard_error": 0.079, "cells": 128, "mean_from_the_stack_with_no_layer": -0.45}, "r2SCAN": {"vacuum_step_hafnia_less_silica_eV": -0.094, "slab_gap_eV": 3.964, "highest_filled_state_shares": {"O": 0.94, "Si": 0.0, "Hf": 0.04, "Sr": 0.01, "Sc": 0.01}, "lowest_empty_state_shares": {"O": 0.53, "Si": 0.11, "Hf": 0.27, "Sr": 0.02, "Sc": 0.06}, "threshold_shift_V": -1.583, "largest_force_left_eV_per_angstrom": 0.377, "dopants": {"Sc": {"effective_coordination_number": 5.54, "oxygen_bond_angstrom": 2.125, "share_of_its_oxygens_on_Si": 0.45, "share_of_its_oxygens_on_Hf": 0.6}, "Sr": {"effective_coordination_number": 5.3, "oxygen_bond_angstrom": 2.499, "share_of_its_oxygens_on_Si": 0.67, "share_of_its_oxygens_on_Hf": 0.33}}, "Si_O_Si_bridges": 41, "oxygens_on_one_Si": 14, "O_O_bonds": 0}, "structure_from_the_learned_potentials": {"cell_angstrom": [10.5, 10.5, 29.0], "elements": "O O O O Si O O Si Si Si O O Si O O O O Si Si O O O O O Si Si O Si O O O O O Si Si Si O Si Si Si Si O O O O O O Si O O O O O O O O O O Si Si Si O O Si O O Si O O O Si O O O Hf O O Hf O O O Hf O O Hf O Hf Hf O O O O Hf Hf Hf O O O Hf Hf O O O O O O O Hf Hf Hf Hf O O Hf Hf O O O O Hf O O Hf Hf O Hf O Hf O O O Hf O O O O O O Hf O O O O O O Sr O Sc O O Sr Sc Sc O Sr O O O O Sr Sc O", "tags": "010010111110011101101110100110101000000001110010011010100001000001101110212112121222212221121112211222222211111112221111121121121212121222221211111111111111111111", "positions_angstrom": [[6.782, 2.084, 7.618], [9.406, 7.424, 12.451], [2.41, 1.189, 8.416], [6.141, 0.869, 5.379], [10.413, 10.356, 16.341], [6.708, 7.78, 6.647], [4.902, 8.539, 13.458], [10.462, 1.748, 11.305], [9.541, 6.342, 9.346], [6.38, 8.773, 12.915], [1.482, 8.054, 12.424], [4.824, 8.987, 5.5], [7.979, 6.825, 7.065], [5.3, 1.585, 12.543], [4.831, 5.956, 10.202], [8.414, 5.91, 10.479], [10.348, 5.186, 8.3], [2.491, 0.448, 9.87], [8.182, 6.418, 12.046], [9.706, 1.882, 8.021], [1.499, 1.172, 10.924], [7.417, 9.386, 14.042], [8.243, 5.142, 13.058], [5.014, 4.557, 7.816], [5.387, 0.636, 11.253], [10.426, 5.354, 6.685], [1.465, 5.712, 6.233], [0.418, 6.975, 11.989], [2.152, 9.382, 9.469], [2.702, 5.34, 8.511], [0.268, 6.834, 10.328], [10.083, 3.88, 6.129], [10.268, 3.327, 11.132], [9.359, 0.531, 8.855], [7.016, 2.098, 6.006], [4.957, 0.007, 6.107], [5.346, 5.989, 5.557], [6.513, 0.741, 8.476], [1.21, 9.049, 8.139], [5.143, 7.518, 6.167], [9.977, 2.309, 6.475], [6.86, 7.348, 12.23], [9.516, 9.101, 15.699], [0.63, 5.568, 12.887], [9.336, 6.486, 6.19], [7.905, 10.429, 8.494], [3.855, 0.229, 10.764], [2.366, 6.455, 7.384], [0.948, 1.643, 6.14], [6.203, 9.797, 11.632], [6.073, 1.252, 9.939], [7.331, 5.355, 7.254], [7.887, 7.101, 15.122], [8.602, 1.874, 5.666], [3.934, 3.759, 10.289], [1.222, 7.476, 7.929], [6.362, 3.542, 5.606], [3.753, 7.246, 7.03], [2.174, 0.802, 6.82], [5.23, 2.997, 13.406], [5.979, 4.816, 6.535], [10.334, 9.829, 8.414], [5.356, 10.391, 7.704], [4.13, 4.898, 9.132], [1.809, 9.721, 6.792], [0.381, 9.949, 17.852], [4.472, 4.845, 11.445], [3.577, 0.885, 5.999], [9.45, 0.841, 10.416], [3.411, 5.613, 12.325], [7.922, 8.658, 15.455], [8.545, 7.534, 8.385], [7.57, 5.554, 21.795], [9.348, 1.623, 20.004], [2.318, 6.673, 22.091], [0.509, 7.1, 17.903], [9.442, 1.143, 16.093], [9.32, 1.422, 22.093], [7.598, 6.472, 18.277], [7.568, 8.08, 21.603], [5.848, 1.493, 19.983], [4.068, 4.09, 23.191], [4.06, 2.833, 21.608], [5.818, 8.046, 23.554], [2.318, 1.424, 22.093], [3.737, 4.423, 18.617], [5.82, 6.672, 22.086], [4.068, 9.339, 23.189], [2.321, 5.239, 23.621], [2.69, 6.438, 15.046], [1.398, 0.057, 15.706], [0.565, 8.08, 21.605], [7.503, 8.145, 19.493], [2.223, 5.711, 18.181], [4.224, 2.685, 19.462], [5.822, 5.238, 23.615], [0.566, 2.83, 21.61], [0.946, 3.394, 14.438], [5.593, 0.079, 17.483], [5.819, 1.422, 22.091], [9.319, 2.795, 23.563], [2.316, 8.046, 23.561], [5.818, 10.486, 23.618], [2.32, 10.488, 23.619], [4.068, 0.307, 21.799], [7.568, 2.83, 21.607], [5.678, 6.876, 19.964], [0.008, 3.373, 16.186], [7.48, 1.721, 15.598], [0.464, 2.747, 19.448], [3.962, 8.307, 19.389], [5.983, 5.376, 16.343], [3.698, 3.181, 13.858], [0.568, 9.335, 23.19], [7.569, 9.334, 23.188], [9.319, 10.485, 23.62], [2.322, 1.869, 19.896], [2.343, 6.947, 19.923], [5.853, 9.322, 19.188], [0.408, 8.506, 19.437], [9.412, 6.851, 20.011], [7.569, 0.305, 21.801], [5.651, 5.568, 18.27], [7.584, 2.485, 19.4], [9.318, 8.043, 23.557], [9.5, 5.654, 18.348], [9.079, 3.657, 18.505], [7.57, 4.088, 23.188], [9.062, 9.291, 19.481], [9.318, 5.237, 23.617], [8.778, 3.288, 14.96], [0.569, 4.087, 23.194], [2.282, 9.503, 19.473], [5.818, 2.798, 23.559], [3.897, 9.452, 17.423], [0.569, 0.304, 21.8], [0.571, 5.552, 21.801], [2.317, 2.797, 23.565], [9.321, 6.671, 22.088], [4.06, 8.082, 21.605], [0.964, 2.178, 17.599], [4.068, 5.556, 21.8], [7.035, 9.067, 16.758], [9.373, 5.238, 16.344], [7.124, 1.695, 17.567], [2.074, 1.209, 13.712], [5.636, 4.169, 12.309], [2.437, 4.902, 13.98], [1.378, 4.785, 16.644], [6.349, 3.107, 14.558], [4.627, 7.583, 15.625], [7.619, 5.106, 15.149], [2.32, 0.32, 17.84], [5.862, 0.608, 15.581], [0.359, 7.045, 15.231], [0.774, 4.709, 19.251], [4.01, 6.869, 17.914], [6.15, 3.912, 19.254], [10.291, 1.551, 12.888], [3.586, 7.969, 11.487], [9.901, 3.764, 13.048], [4.107, 1.484, 17.882]]}, "structure_after_r2SCAN": {"cell_angstrom": [10.5, 10.5, 29.0], "elements": "O O O O Si O O Si Si Si O O Si O O O O Si Si O O O O O Si Si O Si O O O O O Si Si Si O Si Si Si Si O O O O O O Si O O O O O O O O O O Si Si Si O O Si O O Si O O O Si O O O Hf O O Hf O O O Hf O O Hf O Hf Hf O O O O Hf Hf Hf O O O Hf Hf O O O O O O O Hf Hf Hf Hf O O Hf Hf O O O O Hf O O Hf Hf O Hf O Hf O O O Hf O O O O O O Hf O O O O O O Sr O Sc O O Sr Sc Sc O Sr O O O O Sr Sc O", "tags": "010010111110011101101110100110101000000001110010011010100001000001101110212112121222212221121112211222222211111112221111121121121212121222221211111111111111111111", "positions_angstrom": [[6.782, 2.084, 7.618], [9.364, 7.476, 12.308], [2.41, 1.189, 8.416], [6.141, 0.869, 5.379], [10.502, 10.423, 16.103], [6.708, 7.78, 6.647], [4.824, 8.64, 13.179], [10.431, 1.707, 11.273], [9.551, 6.346, 9.311], [6.352, 8.8, 12.752], [1.432, 8.081, 12.409], [4.824, 8.987, 5.5], [7.979, 6.825, 7.065], [5.206, 1.609, 12.499], [4.777, 5.973, 10.212], [8.413, 5.893, 10.398], [10.348, 5.186, 8.3], [2.492, 0.435, 9.856], [8.146, 6.456, 11.935], [9.706, 1.882, 8.021], [1.476, 1.122, 10.897], [7.343, 9.296, 13.956], [8.2, 5.176, 12.918], [5.014, 4.557, 7.816], [5.381, 0.672, 11.213], [10.426, 5.354, 6.685], [1.465, 5.712, 6.233], [0.388, 6.995, 11.927], [2.167, 9.367, 9.451], [2.702, 5.34, 8.511], [0.287, 6.846, 10.272], [10.083, 3.88, 6.129], [10.286, 3.276, 11.011], [9.359, 0.531, 8.855], [7.016, 2.098, 6.006], [4.957, 0.007, 6.107], [5.346, 5.989, 5.557], [6.513, 0.741, 8.476], [1.21, 9.049, 8.139], [5.143, 7.518, 6.167], [9.977, 2.309, 6.475], [6.808, 7.364, 12.086], [9.488, 9.25, 15.503], [0.598, 5.628, 12.844], [9.336, 6.486, 6.19], [7.905, 10.429, 8.494], [3.861, 0.212, 10.728], [2.366, 6.455, 7.384], [0.948, 1.643, 6.14], [6.318, 9.902, 11.536], [6.029, 1.321, 9.896], [7.331, 5.355, 7.254], [8.159, 7.101, 14.997], [8.602, 1.874, 5.666], [3.857, 3.795, 10.31], [1.222, 7.476, 7.929], [6.362, 3.542, 5.606], [3.753, 7.246, 7.03], [2.174, 0.802, 6.82], [5.2, 3.027, 13.367], [5.979, 4.816, 6.535], [10.334, 9.829, 8.414], [5.356, 10.391, 7.704], [4.13, 4.898, 9.132], [1.809, 9.721, 6.792], [0.503, 9.952, 17.573], [4.381, 4.886, 11.483], [3.577, 0.885, 5.999], [9.412, 0.795, 10.411], [3.399, 5.673, 12.442], [7.957, 8.637, 15.359], [8.545, 7.534, 8.385], [7.648, 5.553, 21.406], [9.43, 1.658, 19.632], [2.397, 6.672, 21.702], [0.593, 7.108, 17.462], [9.559, 1.232, 15.866], [9.399, 1.421, 21.704], [7.699, 6.408, 17.894], [7.646, 8.079, 21.214], [5.906, 1.5, 19.533], [4.147, 4.089, 22.802], [4.138, 2.832, 21.219], [5.897, 8.045, 23.165], [2.396, 1.424, 21.704], [3.826, 4.53, 18.188], [5.899, 6.671, 21.697], [4.146, 9.338, 22.8], [2.4, 5.238, 23.232], [2.606, 6.554, 15.402], [1.44, 0.015, 15.374], [0.644, 8.079, 21.216], [7.575, 8.153, 19.045], [2.377, 5.833, 17.481], [4.301, 2.823, 19.08], [5.9, 5.237, 23.226], [0.645, 2.83, 21.221], [0.949, 3.347, 14.114], [5.669, 0.213, 17.42], [5.898, 1.421, 21.702], [9.398, 2.794, 23.174], [2.394, 8.046, 23.172], [5.897, 10.485, 23.229], [2.398, 10.487, 23.23], [4.146, 0.306, 21.41], [7.646, 2.829, 21.218], [5.792, 6.874, 19.592], [0.059, 3.279, 15.91], [7.549, 1.646, 15.321], [0.546, 2.817, 19.102], [4.015, 8.34, 19.09], [6.0, 5.5, 15.947], [3.694, 3.24, 13.87], [0.647, 9.334, 22.801], [7.648, 9.334, 22.799], [9.398, 10.484, 23.23], [2.41, 1.9, 19.518], [2.4, 6.96, 19.468], [5.914, 9.361, 18.998], [0.524, 8.471, 19.086], [9.523, 6.834, 19.634], [7.648, 0.304, 21.412], [5.717, 5.62, 17.902], [7.678, 2.55, 19.067], [9.396, 8.042, 23.168], [9.624, 5.674, 17.989], [9.15, 3.687, 18.155], [7.649, 4.087, 22.799], [9.159, 9.249, 19.121], [9.396, 5.236, 23.228], [8.8, 3.285, 14.698], [0.648, 4.086, 22.805], [2.342, 9.547, 19.25], [5.896, 2.797, 23.17], [3.977, 9.568, 17.252], [0.648, 0.303, 21.411], [0.649, 5.551, 21.412], [2.396, 2.796, 23.176], [9.399, 6.67, 21.699], [4.139, 8.081, 21.216], [1.009, 2.082, 17.325], [4.146, 5.555, 21.411], [7.106, 8.945, 16.714], [9.669, 5.199, 15.992], [7.255, 1.722, 17.266], [2.128, 1.257, 13.516], [5.596, 4.188, 12.265], [2.394, 4.863, 14.227], [1.753, 4.381, 16.178], [6.358, 3.059, 14.464], [4.578, 7.902, 15.425], [7.722, 5.133, 14.981], [2.392, 0.412, 17.691], [5.977, 0.483, 15.445], [0.313, 7.299, 14.912], [0.91, 4.725, 18.655], [4.168, 6.971, 17.575], [6.205, 3.944, 18.891], [10.216, 1.501, 12.828], [3.485, 7.942, 11.342], [9.886, 3.814, 12.885], [4.168, 1.612, 17.526]]}, "run_times": ["melt and quench of 2 cells with the learned potential PET-MAD, 64 runs (162 atoms): 1,805 to 4,701 s each on 4 vCPUs (AMD EPYC, Intel Xeon).", "r²SCAN relaxation, 128 runs (162 atoms): 118 to 1,779 s each on 16 vCPUs (AMD EPYC, Intel Xeon).", "HSE06 single point, 4 runs (162 atoms): 430 to 992 s each on 16 vCPUs (AMD EPYC, Intel Xeon)."]}